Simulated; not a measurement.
{"formula": "GaH2P3O10·2H2O", "space_group": "P2/c", "property": "Bader charges", "method": {"name": "r²SCAN+rVV10, with Bader's analysis of the density", "program": "our DFT code", "known_error": "In our tests on over 100 crystals, our DFT code's and VASP's mean charges of an element differed by 0.01 e in the median, and by about 0.3 e at most, in perchlorates, where our DFT code's match a calculation with all the electrons."}, "notes": ["Sites are numbered by element in the order of the structure's list, and are given only where an element's atoms differ by 0.05 e or more.", "A Bader charge is not an oxidation state: in a salt it's usually smaller, and in an alloy it also counts how the atoms share the space.", "Our own script averages the atoms' charges, and gives any maximum of the density on a bond between two like atoms of a non-metal or metalloid to those atoms.", "The remaining notes are on the crystal's structure and ground state.", "The gap in r²SCAN+rVV10 is typically 20 to 30% too narrow, by our tests."], "structure": {"cell": {"a": 7.824, "b": 4.877, "c": 11.759, "beta": 96.44}, "sites": [["Ga", "2a", 0, 0, 0], ["H", "4g", 0.2996, 0.0918, 0.3728], ["H", "4g", 0.4773, 0.0459, 0.8615], ["H", "4g", 0.5048, 0.3777, 0.3647], ["P", "2e", 0, 0.7567, 0.25], ["P", "4g", 0.2263, 0.4924, 0.0965], ["O", "4g", 0.0773, 0.0833, 0.8517], ["O", "4g", 0.1449, 0.44, 0.7142], ["O", "4g", 0.1456, 0.3216, 0.5035], ["O", "4g", 0.1999, 0.1908, 0.0751], ["O", "4g", 0.4115, 0.1213, 0.3469], ["O", "4g", 0.4199, 0.4449, 0.6242]], "relaxed_in": "r²SCAN+rVV10", "starting_structure": "a calculated one from the Materials Cloud three-dimensional crystals database, as copied in the data set Massive Atomic Diversity"}, "values": {"mean_charges_e": {"Ga": 2.14, "H": 0.65, "P": 3.9, "O": -1.48}, "charges_of_unlike_sites_e": {"H1": 0.64, "H2": 0.63, "H3": 0.69, "O1": -1.52, "O2": -1.6, "O3": -1.52, "O4": -1.52, "O5": -1.22, "O6": -1.48}, "mean_basin_volumes_Å3": {"Ga": 6.5, "H": 1.8, "P": 2.8, "O": 16.3}}, "ground_state": {"method": "r²SCAN+rVV10", "program": "our DFT code", "energy_above_hull_meV_per_atom": 9, "magnetic_order": "none"}, "run_times": {"this_property": ["Our DFT code, r²SCAN+rVV10 single point with Bader charges (44 atoms, 96 k-points): 37 s on 16 vCPUs (AMD EPYC)."]}}